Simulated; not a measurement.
{"formula": "TlNdS2", "space_group": "R-3m", "property": "point defect", "of": {"defect": "Nd vacancy"}, "method": {"name": "r²SCAN+rVV10 supercell at one k-point, searched from several starting structures in PBEsol, corrected for its size, and set against HSE06's band edges", "program": "VASP 6.6.1, with our DFT code for the band edges and the permittivity, and pydefect 0.10.1 for the correction"}, "notes": ["Charges from +1 to −3 were calculated, in a supercell of 48 atoms whose images lie 11.4 Å apart. There, at one mean-value k-point, away from Γ, VASP relaxed 22 defect structures with PBEsol, and then, with r²SCAN+rVV10, the best at each charge that the defect held. A relaxation stops, often at its first step in the second functional, once it is predicted to gain under 4 meV more in the first or 8 meV in the second, and that gain is counted. One that runs out of steps may have up to 50 meV left. The size correction (after Kumagai and Oba) uses a static permittivity of 20 to 27 by axis.", "At a charge of −1 or above, the vacancy's holes can bond the anions around it in many ways. So further starting structures brought those anions together, or moved one towards the empty site. The most promising new structures, if any, were also relaxed in r²SCAN+rVV10, and count where it finds them clearly lower. A still lower one isn't ruled out.", "The remaining notes are on the crystal's structure and ground state.", "Nd is calculated as trivalent, with its 4f electrons held in the core, so their moment and levels are left out. Its PAW file is pslibrary's, regenerated with an added f projector that was set by agreement with VASP.", "The gap in r²SCAN+rVV10 is typically 20 to 30% too narrow, by our tests.", "The ground state's values with spin–orbit coupling are our DFT code's without it, plus the changes that VASP finds in r²SCAN, since our DFT code can't add it with our PAW files that hold 4f electrons in the core."], "caution": "Some of these results are doubtful; see the notes after them.", "values": {"host_band_gap_eV": 2.16, "stable_charges": [1, -2, -3], "further_charges_may_be_stable": true, "transition_levels": [{"charges": "+1/-2", "above_valence_band_eV": 0.04, "below_conduction_band_eV": 2.12}, {"charges": "-2/-3", "above_valence_band_eV": 0.09, "below_conduction_band_eV": 2.07, "kind": "shallow acceptor"}], "formation_energy_with_fermi_level_at_valence_band_top_eV": {"+1": 2.68, "-2": 2.81, "-3": 2.89}, "formation_energy_with_fermi_level_in_mid_gap_eV": -0.34, "growth_for_these_energies": {"favours_the_defect": "most", "chemical_potentials_from_elements_at_0_K_eV": {"Nd": -5.76}, "in_equilibrium_with": ["solid Nd₁₀S₁₉ from the Materials Project", "solid Tl₂S from the Materials Project"]}, "opposite_growth": {"chemical_potentials_from_elements_at_0_K_eV": {"Nd": -4.01}, "in_equilibrium_with": ["elemental Tl", "solid Nd₂S₃ from the Materials Project"], "adds_to_formation_energy_eV": 1.75}}, "structure": {"cell": {"a": 4.145, "c": 22.288}, "sites": [["Tl", "3a", 0, 0, 0], ["Nd", "3b", 0, 0, 0.5], ["S", "6c", 0, 0, 0.2358]], "relaxed_in": "r²SCAN+rVV10", "starting_structure": "a calculated one from the Materials Project"}, "ground_state": {"method": "r²SCAN+rVV10", "program": "our DFT code", "energy_above_hull_meV_per_atom": 0, "magnetic_order_without_4f_moments": "none"}, "notes_on_the_results": {"notes": ["Aligned by the mean electrostatic potential, HSE06's valence-band top lies 0.19 eV below r²SCAN+rVV10's, and its conduction-band bottom 0.20 eV above r²SCAN+rVV10's, whose gap is 1.76 eV with the supercell's settings. These values leave out spin–orbit coupling, which hardly changes the ground state's gap. The 4f electrons of Nd are held in the core, so any band edge, level or trapping that they would bring is left out. Unless it is said below, a deep level stays put while those edges move, so its depth changes by that edge's shift.", "The level (+1/−2) takes more than one electron at once, but there the charge 0 lies 0.03 eV higher by a hydrogen-like estimate and −1 lies 0.00 eV higher by a hydrogen-like estimate, so near that a negative U isn't shown. The level (−2/−3) is shallow: no deeper state of its hole was found by a search that began in PBEsol, and a hydrogen-like model with a calculated band mass of 0.35 free-electron masses binds it by roughly 0.089 eV.", "At a charge of −3, its 6 nearest S (at first 2.85 Å away) move about 0.25 Å outwards. At a charge of +1, one S atom nearby moves 2.2 Å towards the site, and then has 2 S at 2.10 Å.", "At a charge of −1 it or the atoms near it can rearrange, but the best such structure that was found misses being stable by 0.01 eV where it comes nearest: one S atom nearby moves 1.0 Å towards the site, and then has 1 S at 2.11 Å, while one other S atom moves 1.0 Å towards the site.", "With the Fermi level less than 1.19 eV below the conduction-band bottom its energy is below zero, so it would form until it had pushed the Fermi level back.", "The level (+1/−2) lies so near the valence-band top that the charge +1 may not be stable. Only the nearest neighbours are listed, so longer bonds may be left out."], "on_the_method": {"known_error": "This sort of defect wasn't checked systematically, but donors' levels deeper than 0.1 eV were 0.4 eV from measured ones on average, and anion vacancies' 0.6 eV; formation energies were 0.5 eV off for Schottky and Frenkel pairs, nearly all in halides, and a like calculation of neutral oxygen vacancies was 0.8 eV off."}}, "run_times": {"this_property": ["Our DFT code, r²SCAN single point, 2 runs (4 atoms): 5 s (100 k-points) and 6 s (392 k-points) on 4 vCPUs (AMD EPYC).", "Our DFT code, r²SCAN single point with band energies, 3 runs (4 atoms): from 6 s (100 k-points, bands at 42 k-points) to 8 s (100 k-points, bands at 68 k-points) on 4 vCPUs (AMD EPYC), summing to 20 s.", "Our DFT code, HSE06 single point with band energies, 2 runs (4 atoms, 100 k-points): 2.1 min (bands at 1 k-point) and 2.5 min (bands at 3 k-points) on 16 vCPUs (AMD EPYC).", "Our DFT code, r²SCAN DFPT Γ-point phonons, permittivity and Born charges with their ground state (4 atoms, 196 k-points, 256-point k-mesh for the field's response in a reduced basis, 1,920-point k-mesh for the sum of the electric susceptibility): 4.1 min on 4 vCPUs (AMD EPYC).", "pydefect, finite-size charge corrections, 22 runs: 2 to 3 s each on 4 vCPUs, summing to 49 s.", "Its runs, timed or not, include those on the perfect crystal, and any on an element, but not those behind its hull of competing phases."]}}